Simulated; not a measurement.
{"material": "A free film of non-polar orthorhombic (Pbcn) ZrO2 with (111) faces, 5 layers of cations thick, at its crystal's own lattice, with 2 × (O replaced by 2 F) on each face of the cell", "series": ["A free film of non-polar orthorhombic (Pbcn) ZrO2 with (111) faces, 5 layers of cations thick, at its crystal's own lattice, with both faces ended alike. What changes is the ending.", "A free film of ZrO2 with faces that come from the fluorite cube's {111}, 5 layers of cations thick, at its crystal's own lattice, with 2 × (O replaced by 2 F) on each face of the cell. What changes is the phase and its face.", "A free film of a compound in the phase non-polar orthorhombic (Pbcn) with (111) faces, 5 layers of cations thick, at its crystal's own lattice, with 2 × (O replaced by 2 F) on each face of the cell. What changes is the compound."], "method": "Plane-wave PAW DFT in VASP 6.6.1, with static nuclei and a 600 eV cutoff, on a neutral periodic film of Zr20O36F8 with 14 Å of vacuum and a dipole correction. It was cut from the crystal's r²SCAN+rVV10 structure (indexed on a cell of 5.029, 5.615 and 5.183 Å at 90.0°, 90.0° and 90.0°), with a face of 7.222 × 7.538 Å at 117.7°. Energies are on a 1×2 k-mesh that is shifted off Γ. Levels are on a 2×2 one with Γ, which can miss a band's edge, and so are HSE06's energies, as differences from r²SCAN+rVV10's. One-shot HSE06 is HSE06's energy and levels on r²SCAN+rVV10's orbitals, without self-consistency. There is no vibrational energy, substrate or electrode. The learned potential PET-MAD, with an electrostatic term of ours, relaxed 521 arrangements of a face on 1 cut of the crystal, with the inside held, and then 33 whole films. With its steps, r²SCAN+rVV10 relaxed 1 structure. No larger cell was searched, and no other phase unless the film fell into it. Every atom was free, with no symmetry. The other functionals' values are single points on that structure and on its crystal's. By our own marks, a film keeps its phase if at most a twentieth of its middle layers' bonds break, as few are new, and as vectors they lie within 0.35 Å of the crystal's on average. A bond that moves by over 1.2 Å counts as broken.", "known_errors": ["We have no measured energy for this sort of ending.", "The crystals' ionisation energies in HSE06, one-shot or self-consistent, against 9 from photoemission on oxides and GaN: 7% off on average (our mark is 10%), and 3 are too large in size; the changes between them are 71% off (mark 50%), and 24 of 27 go the right way. This missed our marks.", "A search with twice the effort, from another seed, found a lower form, by over 0.02 J/m², in 3 of 34 films with an ending or moved ions that keep their phase. The largest gain was 0.09 J/m², or 8% of their mean surface energy.", "The records give the forms so found, but a film with no such start may have missed as much.", "In PBEsol, Quantum ESPRESSO's energies for each area differ from VASP's by 1.1% on average, in 82 of our bare films.", "On average over the 319 of our bare ZrO2 films that had both, one-shot HSE06 differs from self-consistent HSE06 by 0.2% in the energy for each area, +0.05 eV (+0.6%) in the ionisation energy and +0.12 eV (+2.4%) in the gap."], "doubts": ["Some of these results are doubtful; see the notes after them."], "thickness_at_the_crystal's_density_nm": 1.52, "r²SCAN+rVV10_phase": "Of the 42 bonds that its middle has as cut, it has broken 0, and it has made 0 new. As vectors they lie 0.07 Å from the crystal's. The coordination there is 5.8. So it keeps its phase.", "energies": {"about": "The film's energy over that of its crystal and the gases, for the area of its two faces, so it's their mean. The cell takes up 8 HF and gives off 4 H2O, as free molecules at 0 K.", "surface_energy_J_per_m2": {"r²SCAN+rVV10": -0.159, "r²SCAN": -0.329, "PBEsol": -0.261, "LDA": -0.211, "one-shot HSE06": -0.319}, "the_compound's_usual_phase": "monoclinic (P2₁/c)", "the_film's_energy_over_that_phase's_crystal_and_the_gases_meV_per_cation": {"r²SCAN+rVV10": 94.8, "r²SCAN": 27.0, "PBEsol": 81.0, "LDA": 134.6, "one-shot HSE06": 12.6}, "its_own_crystal's_part_of_that_meV_per_cation": {"r²SCAN+rVV10": 142.5, "r²SCAN": 125.9, "PBEsol": 159.5, "LDA": 198.1, "one-shot HSE06": 108.6}, "coverage": "4.15 × (O replaced by 2 F) per nm²", "energy_of_the_change_from_the_bare_film_eV": {"for": "each (O replaced by 2 F)", "r²SCAN+rVV10": -2.547, "r²SCAN": -2.485, "PBEsol": -2.259, "LDA": -2.504, "one-shot HSE06": -2.314, "methods_agree_on_the_sign": "yes"}}, "r²SCAN+rVV10_stress": {"about": "The film's stress beyond its crystal's, as the mean of its two faces. It's positive where a face would shrink, and x is along the cell's first axis.", "surface_stress_N_per_m": {"xx": 0.71, "yy": 1.16, "xy": 0.34}}, "levels_eV": {"the_top's_vacuum_over_the_bottom's": {"r²SCAN+rVV10": 0.0, "r²SCAN": 0.0, "PBEsol": 0.0, "LDA": 0.0}, "about_the_edges": "Against the vacuum beside each face. The film's own edges are its last filled and first empty levels, wherever in the film they lie. The crystal's edges are those of the bulk, placed by the mean potential at the middle layers' cations, so they leave out surface states and confinement.", "the_film's_own_edges": {"r²SCAN+rVV10": {"top": {"ionisation_energy": 8.97, "electron_affinity": 3.95}, "bottom": {"ionisation_energy": 8.97, "electron_affinity": 3.95}, "gap": 5.02}, "one-shot HSE06": {"top": {"ionisation_energy": 9.72, "electron_affinity": 3.48}, "bottom": {"ionisation_energy": 9.72, "electron_affinity": 3.48}, "gap": 6.24}}, "the_crystal's_edges": {"r²SCAN+rVV10": {"top": {"ionisation_energy": 8.98, "electron_affinity": 3.9}, "bottom": {"ionisation_energy": 8.98, "electron_affinity": 3.9}, "gap": 5.08}, "one-shot HSE06": {"top": {"ionisation_energy": 9.73, "electron_affinity": 3.4}, "bottom": {"ionisation_energy": 9.73, "electron_affinity": 3.4}, "gap": 6.34}}, "change_in_the_crystal's_ionisation_energy_from_the_bare_film_as_the_faces'_mean": {"r²SCAN+rVV10": 1.45, "one-shot HSE06": 1.45, "methods_agree_on_the_sign": "yes"}}, "r²SCAN+rVV10_structure": {"about": "Coordinations are Hoppe's effective ones, with their weighted bond lengths. An anion's charge is Bader's, with its hydrogens'. A face's anions are those down to 1.2 Å under its outer layer of cations.", "space_group_within_0.05_A": "P-1", "its_cut_leaves_two_like_faces": true, "the_crystal": {"coordination": 5.7, "bond_A": 2.096, "bader_charge_e": 2.69, "anions": ["8 O on 3 cations at 2.11 Å, -1.35 e"]}, "layers_of_cations_from_the_top": {"coordination": [5.3, 5.7, 5.8, 5.7, 5.3], "bond_A": [2.058, 2.097, 2.096, 2.097, 2.058], "bader_charge_e": [2.71, 2.69, 2.69, 2.69, 2.71]}, "spacings_between_them_A": [3.071, 3.058, 3.058, 3.071], "their_changes_from_the_crystal's_percent": [1.2, 0.7, 0.7, 1.2], "each_face's_anions_and_any_foreign_ones_inside": {"top": ["2 F on 1 cation at 1.90 Å, -0.68 e", "2 F on 2 cations at 2.14 Å, -0.76 e", "1 O on 2 cations at 1.99 Å, -1.26 e", "5 O on 3 cations at 2.12 Å, -1.34 e"], "bottom": ["2 F on 1 cation at 1.90 Å, -0.68 e", "2 F on 2 cations at 2.14 Å, -0.76 e", "1 O on 2 cations at 1.99 Å, -1.26 e", "5 O on 3 cations at 2.12 Å, -1.34 e"]}, "cell_A": [[7.222, 0.0, 0.0], [-3.502, 6.675, 0.0], [0.0, 0.0, 30.6]], "fractional_positions": {"F": "0.1087 0.7412 0.7706; 0.7168 0.7931 0.7555; 0.4824 0.0181 0.7380; 0.1144 0.0586 0.7282; 0.3470 0.1407 0.2717; 0.9791 0.1811 0.2619; 0.7446 0.4060 0.2445; 0.3530 0.4582 0.2294", "O": "0.9370 0.3769 0.7193; 0.4971 0.4106 0.7064; 0.3262 0.6440 0.6957; 0.9031 0.6997 0.6758; 0.7546 0.0219 0.6711; 0.3476 0.0302 0.6618; 0.1428 0.3012 0.6377; 0.7374 0.3221 0.6295; 0.5879 0.6527 0.6239; 0.1586 0.6953 0.6047; 0.9855 0.9313 0.5944; 0.5536 0.9734 0.5758; 0.4033 0.3043 0.5702; 0.0042 0.3243 0.5608; 0.7951 0.5886 0.5395; 0.3984 0.6079 0.5282; 0.2467 0.9389 0.5245; 0.8162 0.9823 0.5061; 0.6455 0.2166 0.4938; 0.2149 0.2601 0.4754; 0.0629 0.5910 0.4717; 0.6663 0.6102 0.4604; 0.4572 0.8747 0.4392; 0.0580 0.8946 0.4298; 0.9079 0.2255 0.4242; 0.4760 0.2677 0.4055; 0.3029 0.5037 0.3953; 0.8736 0.5464 0.3761; 0.7239 0.8769 0.3704; 0.3187 0.8979 0.3623; 0.1138 0.1688 0.3381; 0.7070 0.1774 0.3288; 0.5581 0.4994 0.3242; 0.1351 0.5553 0.3043; 0.9642 0.7887 0.2936; 0.5243 0.8225 0.2807", "Zr": "0.1728 0.8038 0.7108; 0.1716 0.3270 0.7010; 0.6463 0.7330 0.6954; 0.6485 0.2433 0.6939; 0.8362 0.0985 0.6061; 0.8400 0.6065 0.6052; 0.3056 0.0232 0.5966; 0.3080 0.5294 0.5917; 0.4991 0.3857 0.5058; 0.4953 0.8933 0.5051; 0.9665 0.3056 0.4949; 0.9624 0.8130 0.4941; 0.1535 0.6696 0.4082; 0.1558 0.1757 0.4033; 0.6215 0.5925 0.3948; 0.6253 0.1005 0.3939; 0.8127 0.9559 0.3061; 0.8150 0.4663 0.3045; 0.2897 0.8723 0.2989; 0.2883 0.3953 0.2892"}}, "notes_on_the_results": {"doubts": ["ZrO2's free Pbcn crystal isn't quite a minimum in r²SCAN+rVV10. ", "The bare film that its change counts from is only metastable, 0.29 J/m² over one that has left the phase, in r²SCAN+rVV10."]}, "run_times": ["a crystal's r²SCAN+rVV10 relaxation in VASP, with steps from PET-MAD, 3 runs (12 atoms): 274 to 835 s each on 16 vCPUs (AMD EPYC, Intel Xeon).", "a search of the faces with the learned potential PET-MAD, 5 runs (60 to 64 atoms): 183 to 376 s each on 16 vCPUs (AMD EPYC, Intel Xeon).", "a film's r²SCAN+rVV10 relaxation in VASP, with steps from PET-MAD, 11 runs (60 to 64 atoms): 503 to 2,197 s each on 16 vCPUs (AMD EPYC, Intel Xeon).", "relaxations with the learned potential PET-MAD, 3 runs (60 to 64 atoms): 44 to 137 s each on 8 vCPUs (AMD EPYC).", "a film's single points in VASP, in r²SCAN+rVV10, r²SCAN, PBEsol and the LDA, with Bader's charges by critic2, 2 runs (60 to 64 atoms): 1,312 to 1,329 s each on 16 vCPUs (AMD EPYC).", "a film's one-shot HSE06 single point in VASP, after one in r²SCAN+rVV10 (64 atoms): 1,193 s on 32 vCPUs (Intel Xeon).", "a crystal's single points in VASP, in r²SCAN+rVV10, r²SCAN, PBEsol and the LDA, with Bader's charges by critic2 (12 atoms): 238 s on 8 vCPUs (AMD EPYC).", "a crystal's one-shot HSE06 single point in VASP, after one in r²SCAN+rVV10, 3 runs (12 atoms): 197 to 278 s each on 8 vCPUs (AMD EPYC).", "a crystal's single points in VASP, in r²SCAN+rVV10, r²SCAN, PBEsol and the LDA, with Bader's charges by critic2, 2 runs (12 atoms): 179 to 256 s each on 16 vCPUs (AMD EPYC).", "a film's one-shot HSE06 single point in VASP, after one in r²SCAN+rVV10 (60 atoms): 1,623 s on 16 vCPUs (AMD EPYC).", "a molecule's r²SCAN+rVV10 relaxation in VASP, and its single points in the other functionals, 2 runs (2 to 3 atoms): 457 to 496 s each on 16 vCPUs (AMD EPYC)."]}